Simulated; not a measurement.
{"formula": "RuGa3", "space_group": "P4_2/mnm", "property": "vacancy", "of": {"defect": "Ru vacancy", "charge": 0}, "method": {"name": "r²SCAN supercell, relaxed in a fixed cell", "program": "dft", "known_error": "In 25 pure metals the vacancy's energy was 0.3 eV from the measured one on average and up to 1.1 eV off, and five vacancies other than O's in compounds with a gap were 0.2 to 1.1 eV too low; no alloy or metallic compound was checked, and of magnetic compounds only two oxides, whose O vacancies were 0.3 and 0.9 eV too high."}, "notes": ["It is in a supercell of 64 atoms that repeats every 11.3 Å.", "In the compound the chemical potential of Ru is at most its element's, and wherever it is lower, the vacancy costs less by as much.", "Only the neutral defect was calculated, though in a crystal with a gap a charged one may cost less.", "The remaining notes are on the crystal's structure and ground state.", "In an intermetallic compound, boride, carbide or silicide of a transition metal, the gap in r²SCAN can be too wide as well as too narrow."], "caution": "Some of these results are doubtful; see the notes after them.", "structure": {"cell": {"a": 6.461, "c": 6.727}, "sites": [["Ru", "4f", 0.1598, 0.1598, 0], ["Ga", "4c", 0, 0.5, 0], ["Ga", "8j", 0.3455, 0.3455, 0.2655]], "relaxed_in": "r²SCAN", "starting_structure": "a measured one from the Crystallography Open Database"}, "values": {"formation_energy_with_its_atom_put_in_its_element_eV": 3.52, "element_as": "hcp Ru (space group P6_3/mmc)", "change_of_net_moment_muB": 0.0}, "ground_state": {"method": "r²SCAN", "program": "dft", "energy_above_hull_meV_per_atom": 0, "magnetic_order": "none"}, "notes_on_the_results": {"notes": ["With no atom moved, it would take 4.06 eV in a run without spin, and perhaps far less with spin.", "Relaxing moves the nearest atoms: 8 Ga by 0.04 to 0.15 Å inwards. The only distance that shortens by 0.4 Å or more, to under 3.6 Å, is Ga–Ga, from 3.57 to 3.05 Å.", "The crystal's gap in r²SCAN is 0.58 eV, and the vacancy leaves 2.0 empty states in it, about 0.3 eV above the valence band. Its filled levels lie in the valence band or near it, so any electrons that it frees lie that low, which doesn't rule out a deep donor.", "A learned potential (PET-OMat) gave DFT its first guess, and found no other low minimum by pushing the atoms around this vacancy."]}, "run_times": {"this_property": ["The learned potential PET-OMat, relaxations of a supercell with a vacancy (63 atoms, 1 defect position): 36 s on 16 vCPUs (AMD EPYC).", "r²SCAN relaxation in a fixed cell, 2 runs (2×2×2 k-mesh): 23 s (64 atoms, 4 steps) and 34 s (63 atoms, 7 steps) on 16 vCPUs (AMD EPYC).", "r²SCAN single point, 3 runs (63 atoms): from 27 s (2×2×2 k-mesh, spin-polarised) to 44 s (32 k-points) on 16 vCPUs (AMD EPYC), summing to 1.7 min.", "r²SCAN single point, 2 runs: 7 s (16 atoms, 32 k-points) and 43 s (63 atoms, 2×2×2 k-mesh) on 4 vCPUs (AMD EPYC).", "Together these used 55 vCPU-minutes.", "Its runs, timed or not, include those on the perfect crystal, but not any shared ones behind its element's energy."]}}